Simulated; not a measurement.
{"formula": "La2Au3Ge", "space_group": "Fmmm", "property": "optical response and colour of a metal", "method": {"name": "r²SCAN", "program": "dft", "known_error": "In our tests on 21 metals, its reflectance near 633 nm missed the measured one by 4 percentage points in the median, but by 19 to 28 in copper, TiN and AuAl₂, and in an earlier test by 38 in VN."}, "notes": ["The spectrum is that of independent particles, without local fields or spin–orbit coupling. The free electrons' damping isn't calculated, but taken as 0.1 eV. The transitions between bands are smeared by 0.1 eV, and their lifetimes, which would smooth peaks and dips, are left out.", "A reflectance is a flat surface's at normal incidence, and the colour is that of its mirror reflection in daylight. They and ε are means over polarisations. The film is free-standing and has that mean ε, and the sunlight is AM1.5G. The sphere is far smaller than the wavelength, and a value for a range is a mean over photon energy. The dip is the lowest clear local minimum from 390 to 750 nm, and its place is only rough.", "r²SCAN puts the filled d bands of Au too high, so any transitions from them begin too low, in a true metal by some tenths of an eV. r²SCAN misplaces the f levels of La, so the transitions from or to them are unreliable.", "The lowest plasmon is taken as the first energy at which ε₁ rises through zero with an ε₂ under 2, or under 5 if that zero is sharp. The strongest peak of energy loss can lie far higher. Over 8 eV ε₁ often grazes zero, so the plasmon can be many eV wide, and another zero could have counted. Its energy hasn't been tested against measurement."], "values": {"unscreened_plasma_energy_of_free_electrons_eV": 2.98, "least_unscreened_plasma_energy_over_polarisations_eV": 2.54, "polarisation_of_plasmon_and_onset": "along c", "lowest_plasmon_eV": 11.91, "interband_onset_eV": null, "reflectance_percent": {"450 nm": 41, "550 nm": 48, "633 nm": 51, "650 nm": 51}, "permittivity_at_633_nm": {"ε1": -2.0, "ε2": 14}, "dip_in_reflectance": {"wavelength_nm": 390, "reflectance_percent": 33}, "interband_ε2": {"0.5 eV": 58, "0.75 eV": 40, "1 eV": 41, "1.25 eV": 27, "1.5 eV": 21, "2 eV": 13, "3 eV": 7.2, "5 eV": 8.2}, "plasmonic_quality_−ε1/ε2_at_633_nm": 0.15, "colour_CIELAB": {"L*": 75, "a*": -2, "b*": 8, "C*": 8}, "sunlight_absorbed_by_an_opaque_piece_percent": 44, "daylight_through_a_10_nm_film_percent": 34, "width_of_hyperbolic_range_eV": 0.0, "absorption_of_a_small_sphere_in_water_um2_per_um3": {"400 to 700 nm": 23, "700 to 1350 nm": 6.3}, "mean_interband_ε2_from_800_to_2500_nm": 36}, "structure": {"cell": {"a": 7.774, "b": 9.267, "c": 16.074}, "sites": [["La", "8f", 0.25, 0.25, 0.25], ["La", "8g", 0.2368, 0, 0], ["Au", "8i", 0, 0, 0.1725], ["Au", "16m", 0, 0.2412, 0.4143], ["Ge", "8i", 0, 0, 0.3353]], "relaxed_in": "r²SCAN", "starting_structure": "a calculated one from the Alexandria database"}, "ground_state": {"method": "r²SCAN", "program": "dft", "energy_above_hull_meV_per_atom": 18, "magnetic_order": "none"}, "notes_on_the_results": {"notes": ["The free electrons' plasma energy is 2.98 eV (2.5 along a, 3.1 along b and 3.2 along c). The plasmon is given for light polarised along c, where the crystal conducts best. That polarisation's ε₁ first rises through zero at 2.92 eV, but with an ε₂ of 8.3 that is too damped to count as a plasmon. The lowest zero that is sharp, or has little loss, is the plasmon at 11.91 eV.", "Up to 8 eV, the mean ε₂ of the transitions between bands has a local peak of 9.9 at 4.6 eV. For light polarised along c, the ε₂ of the transitions between bands is already over 1 at 0.3 eV, the lowest energy that is looked at, so no onset is given. A clear window, in which it stays under 1 just above the plasmon, is looked for only where the plasmon lies under 5 eV.", "At 633 nm, depending on the polarisation, it reflects 51% along a, 53% along b and 48% along c, a contrast of 4 points by the unrounded values.", "Between 0.5 and 5 eV, a small sphere of it in water absorbs with its most prominent peak at 2.88 eV, where its cross-section for each volume is 32 μm² per μm³ and ε is 0.97 + 5.9i for the polarisation that absorbs most. By 5 eV that cross-section has risen further, to 55. The sphere's plasmon needs ε₁ near −3.5 and a small ε₂.", "From 0.48 eV to 1.05 eV, ε₁ is negative for one polarisation and positive for another, and that is the widest of several such stretches. But to count as hyperbolic it has to be larger in size than ε₂ in both, and no such range is 0.05 eV wide. Within that stretch it comes nearest at 0.63 eV, where ε is 12 + 27i along a, −21 + 65i along b and −24 + 54i along c."]}, "run_times": {"this_property": ["r²SCAN single point with independent-particle optics (12 atoms, 243 k-points, 224 bands, k·p interpolation between the k-points): 5.1 min on 4 vCPUs (AMD EPYC)."]}}